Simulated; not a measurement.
{"formula": "Ti2NbGe", "space_group": "P4/mmm", "property": "optical response and colour of a metal", "method": {"name": "r²SCAN", "program": "dft", "known_error": "In our tests on 21 metals, its reflectance near 633 nm missed the measured one by 4 percentage points in the median, but by 19 to 28 in copper, TiN and AuAl₂, and in an earlier test by 38 in VN."}, "notes": ["The spectrum is that of independent particles, without local fields or spin–orbit coupling. The free electrons' damping isn't calculated, but taken as 0.1 eV. The transitions between bands are smeared by 0.1 eV, and their lifetimes, which would smooth peaks and dips, are left out.", "A reflectance is a flat surface's at normal incidence, and the colour is that of its mirror reflection in daylight. They and ε are means over polarisations. The film is free-standing and has that mean ε, and the sunlight is AM1.5G. The sphere is far smaller than the wavelength, and a value for a range is a mean over photon energy.", "The lowest plasmon is taken as the first energy at which ε₁ rises through zero with an ε₂ under 2, or under 5 if that zero is sharp. The strongest peak of energy loss can lie far higher. Over 8 eV ε₁ often grazes zero, so the plasmon can be many eV wide, and another zero could have counted. Its energy hasn't been tested against measurement."], "values": {"unscreened_plasma_energy_of_free_electrons_eV": 4.3, "least_unscreened_plasma_energy_over_polarisations_eV": 4.15, "polarisation_of_plasmon_and_onset": "none, as they are those of the mean ε", "lowest_plasmon_eV": 18.93, "interband_onset_eV": null, "reflectance_percent": {"450 nm": 55, "550 nm": 58, "633 nm": 58, "650 nm": 59}, "permittivity_at_633_nm": {"ε1": -0.46, "ε2": 26}, "interband_ε2": {"0.5 eV": 47, "0.75 eV": 49, "1 eV": 38, "1.25 eV": 30, "1.5 eV": 33, "2 eV": 25, "3 eV": 16, "5 eV": 11}, "plasmonic_quality_−ε1/ε2_at_633_nm": 0.02, "colour_CIELAB": {"L*": 81, "a*": -1, "b*": 2, "C*": 2}, "sunlight_absorbed_by_an_opaque_piece_percent": 40, "daylight_through_a_10_nm_film_percent": 18, "width_of_hyperbolic_range_eV": 0.0, "absorption_of_a_small_sphere_in_water_um2_per_um3": {"400 to 700 nm": 13, "700 to 1350 nm": 4.2}, "mean_interband_ε2_from_800_to_2500_nm": 39}, "structure": {"cell": {"a": 4.276, "c": 3.519}, "sites": [["Ti", "2e", 0, 0.5, 0.5], ["Nb", "1a", 0, 0, 0], ["Ge", "1c", 0.5, 0.5, 0]], "relaxed_in": "r²SCAN", "starting_structure": "a calculated one from the Alexandria database"}, "ground_state": {"method": "r²SCAN", "program": "dft", "energy_above_hull_meV_per_atom": 60, "magnetic_order": "none"}, "notes_on_the_results": {"notes": ["The free electrons' plasma energy is 4.30 eV (4.1 across c and 4.6 along c). The mean ε₁ first rises through zero at 1.17 eV, but with an ε₂ of 32 that is too damped to count as a plasmon. The lowest zero that is sharp, or has little loss, is the plasmon at 18.93 eV.", "The mean ε₂ of the transitions between bands is already over 1 at 0.3 eV, the lowest energy that is looked at, so no onset is given. A clear window, in which it stays under 1 just above the plasmon, is looked for only where the plasmon lies under 5 eV.", "At 633 nm, by axis, ε is 2.9 + 26i across c and −7.3 + 26i along c. Depending on the polarisation, it reflects 56% across c and 63% along c, a contrast of 7 points.", "The absorption of a small sphere of it in water has no strong, clear peak between 0.5 and 5 eV, but rises to 46 μm² per μm³ by 5 eV. The sphere's plasmon needs ε₁ near −3.5 and a small ε₂.", "From 1.40 eV to 2.34 eV, ε₁ is negative for one polarisation and positive for another, and that is the widest of several such stretches. But to count as hyperbolic it has to be larger in size than ε₂ in both, and no such range is 0.05 eV wide. Within that stretch it comes nearest at 1.63 eV, where ε is 6.7 + 33i across c and −7.9 + 39i along c."]}, "run_times": {"this_property": ["r²SCAN single point with independent-particle optics (4 atoms, 882 k-points, 441-point k-mesh for the optics, 62 bands, k·p interpolation between the k-points): 27 s on 4 vCPUs (AMD EPYC)."]}}